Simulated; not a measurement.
{"series": "Loss of Cl from WClₙ(NH2)₆₋ₙ as a radical, in the gas", "what_changes": "the number of Cl ligands, n", "about": "These values are gathered from the members' own records, and the series may have further members that aren't given here. A pair of members is compared in the methods that have both. The methods disagree on it if two put it in opposite orders, each by more than any stated margin, and it's otherwise too close to tell if one is within that margin. Signs are counted likewise. A percentage is null where the mean size is within the margin. Agreement between methods doesn't show that they're right.", "quantities": [{"quantity": "the reaction's enthalpy at 298 K, in kJ/mol", "methods_and_checks": ["Single points, in Gaussian bases, on PBE0-D3(BJ) structures, with shared vibrational and spin–orbit terms. CCSD(T) is in a triple-zeta basis, with MP2's correction to quadruple zeta. A member may never have been made. The check that follows covers only the members that are marked as within it. On 30 measured transition metals' bond enthalpies (nearly all to F, Cl or methyl, and none of them to Zr or Hf), ωB97M-V is off by a mean of 18 kJ/mol (4.8%), and passes the marks that were set beforehand."], "members": [{"member": "WCl(NH2)5", "note": "It's within the check.", "ωB97M-V": 254.2, "PBE0-D3(BJ)": 270.2, "r²SCAN-D4": 292.5, "ωB97M(2)": 274.9, "CCSD(T)": 266.7}, {"member": "WCl2(NH2)4", "note": "It's within the check.", "ωB97M-V": 221.6, "PBE0-D3(BJ)": 241.1, "r²SCAN-D4": 264.0, "ωB97M(2)": 245.1, "CCSD(T)": 240.4}, {"member": "WCl3(NH2)3", "note": "It's within the check.", "ωB97M-V": 210.1, "PBE0-D3(BJ)": 230.9, "r²SCAN-D4": 254.2, "ωB97M(2)": 235.3, "CCSD(T)": 231.7}, {"member": "WCl4(NH2)2", "note": "It's within the check.", "ωB97M-V": 186.4, "PBE0-D3(BJ)": 208.6, "r²SCAN-D4": 232.2, "ωB97M(2)": 210.9, "CCSD(T)": 210.5}, {"member": "WCl5(NH2)", "note": "It's within the check.", "ωB97M-V": 166.7, "PBE0-D3(BJ)": 191.1, "r²SCAN-D4": 215.2, "ωB97M(2)": 189.4, "CCSD(T)": 183.4}, {"member": "WCl6", "note": "It's within the check. WCl5 has a degenerate ground state, whose spin–orbit lowering (about 13 kJ/mol to first order) is treated only roughly, and may be missed in part or wholly. Every method shares that error.", "ωB97M-V": 183.1, "PBE0-D3(BJ)": 213.6, "r²SCAN-D4": 241.0, "ωB97M(2)": 205.3, "CCSD(T)": 196.3}], "agreement": {"margin": 4.0, "all methods": {"on_each_member's_sign": {"agree": 6, "disagree": 0}, "on_each_pair's_order": {"agree": 14, "disagree": 1}}, "PBE0-D3(BJ) against ωB97M-V": {"on_each_member's_sign": {"agree": 6, "disagree": 0}, "on_each_pair's_order": {"agree": 14, "disagree": 0, "too_close_to_tell": 1}, "mean_difference": 22.2, "mean_absolute_difference_as_percent_of_the_mean_size": 10.9, "mean_absolute_difference_in_changes_between_members_as_percent_of_their_mean_size": 15.4}, "r²SCAN-D4 against ωB97M-V": {"on_each_member's_sign": {"agree": 6, "disagree": 0}, "on_each_pair's_order": {"agree": 14, "disagree": 0, "too_close_to_tell": 1}, "mean_difference": 46.2, "mean_absolute_difference_as_percent_of_the_mean_size": 22.7, "mean_absolute_difference_in_changes_between_members_as_percent_of_their_mean_size": 20.5}, "ωB97M(2) against ωB97M-V": {"on_each_member's_sign": {"agree": 6, "disagree": 0}, "on_each_pair's_order": {"agree": 14, "disagree": 0, "too_close_to_tell": 1}, "mean_difference": 23.1, "mean_absolute_difference_as_percent_of_the_mean_size": 11.4, "mean_absolute_difference_in_changes_between_members_as_percent_of_their_mean_size": 5.2}, "CCSD(T) against ωB97M-V": {"on_each_member's_sign": {"agree": 6, "disagree": 0}, "on_each_pair's_order": {"agree": 14, "disagree": 0, "too_close_to_tell": 1}, "mean_difference": 17.8, "mean_absolute_difference_as_percent_of_the_mean_size": 8.7, "mean_absolute_difference_in_changes_between_members_as_percent_of_their_mean_size": 14.8}}}, {"quantity": "the length of the bond that breaks, in Å", "methods_and_checks": ["Relaxed in PBE0-D3(BJ), in the DFT code. On 33 measured gas-phase bond lengths, PBE0-D3(BJ) is off by a mean of 0.009 Å (0.5%), and passes the marks that were set beforehand."], "members": [{"member": "WCl(NH2)5", "PBE0-D3(BJ)": 2.412}, {"member": "WCl2(NH2)4", "PBE0-D3(BJ)": 2.405}, {"member": "WCl3(NH2)3", "PBE0-D3(BJ)": 2.35}, {"member": "WCl4(NH2)2", "PBE0-D3(BJ)": 2.307}, {"member": "WCl5(NH2)", "PBE0-D3(BJ)": 2.311}, {"member": "WCl6", "PBE0-D3(BJ)": 2.283}]}]}